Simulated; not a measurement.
{"formula": "Sr2YGaS5", "space_group": "Cmc2_1", "property": "large polarons", "method": {"name": "r²SCAN, by Fröhlich's model and Feynman's solution of it, from the band masses, the Born charges and the vibrations at Γ", "program": "dft", "known_error": "In our tests on six simple semiconductors and halides, the electrons' coupling lay within 20% of the value that follows from measurements in five (listed by Devreese, arXiv:cond-mat/0004497) and was half of it in CuCl (whose measured phonon we took from memory), and holes, edges of d or f bands and compounds of Pb, Bi or Po weren't tested."}, "notes": ["Masses are in electron masses, at the polar phonons' energy from each band edge, and α is the Fröhlich coupling. The model leaves out short-range forces, which can trap a carrier whatever its α.", "The remaining notes are on the crystal's structure and ground state.", "The gap in r²SCAN is typically 20 to 30% too narrow, by our tests."], "structure": {"cell": {"a": 3.94, "b": 17.787, "c": 12.364}, "sites": [["Sr", "4a", 0, 0.1158, 0], ["Sr", "4a", 0, 0.126, 0.3568], ["Y", "4a", 0, 0.2069, 0.6545], ["Ga", "4a", 0, 0.4439, 0.2515], ["S", "4a", 0, 0.0438, 0.6482], ["S", "4a", 0, 0.2935, 0.0069], ["S", "4a", 0, 0.319, 0.3097], ["S", "4a", 0, 0.3542, 0.6755], ["S", "4a", 0, 0.4975, 0.9094]], "relaxed_in": "r²SCAN", "starting_structure": "a calculated one from the Alexandria database"}, "values": {"electron_frohlich_coupling": 1.57, "electron_polaron_binding_meV": 51, "electron_polaron_mass_m_e": 0.49, "hole_frohlich_coupling": 2.53, "hole_polaron_binding_meV": 85, "hole_polaron_mass_m_e": 1.9, "mean_longitudinal_polar_phonon_meV": 32}, "ground_state": {"method": "r²SCAN", "program": "dft", "energy_above_hull_meV_per_atom": 19, "magnetic_order": "none"}, "notes_on_the_results": {"notes": ["ε∞ is 5.12 and ε₀ is 12.5, and 1/ε∞ − 1/ε₀, as a mean over directions, is 0.116. The longitudinal polar modes that screen most lie between 15 and 42 meV.", "Electrons, at Γ: the conductivity mass is 0.35, and α uses ⟨√m⟩² = 0.40. Summed over the polar modes, α is 1.57, and with a mean phonon of 32 meV the length √(ħ/2mω) is 17.3 Å. The polaron is bound by 51.0 meV, and its mass is 0.49. With the band's anisotropy, the coupling adds to the polaron's mass, to first order, as α = 1.81 would in a round band. By direction and band, the masses run from about 0.18 to 1.1 or more, so one mass stands for them only roughly.", "Holes, at Γ: the conductivity mass is 0.92, and α uses ⟨√m⟩² = 1.1. Summed over the polar modes, α is 2.53, and with a mean phonon of 32 meV the length √(ħ/2mω) is 10.4 Å. The polaron is bound by 84.6 meV, and its mass is 1.9. With the band's anisotropy, the coupling adds to the polaron's mass, to first order, as α = 3.58 would in a round band. By direction and band, the masses run from about 0.27 to 2.6 or more, so one mass stands for them only roughly. The band is no ellipsoid, and by a rough estimate its warping could change the polaron's mass by a tenth to a fifth.", "Each band within 0.12 eV of an edge is calculated out to 0.4 Å⁻¹ from it, and interpolated smoothly between the calculated directions. The conductivity mass is from the carriers' mean squared speed in those bands, by Boltzmann's weights. Their kT is set to two fifths of the phonons' energy, so that a parabolic band's current would be carried at that energy.", "For the coupling and the range of masses, a band is taken as a parabola in each direction, which understates α and the polaron's mass where it flattens further out. Where it doesn't reach the phonons' energy, the parabola is fitted where it comes nearest to that, and is rough. In the coupling, a split-off band counts by its Boltzmann factor at 300 K, or is left out if it's over 0.04 eV away and flat in some direction. A polaron's mass is the conductivity mass times the factor that Feynman's whole solution gives for the ellipsoid that best fits its band."]}, "run_times": {"this_property": ["r²SCAN DFPT Γ-point phonons, permittivity and Born charges with their ground state (18 atoms, 40 k-points, further k-points of its own for the field's response): 1.8 min on 16 vCPUs (AMD EPYC).", "r²SCAN single point with band energies (18 atoms, 24 k-points, bands at 56 k-points): 13 s on 16 vCPUs (AMD EPYC).", "Together these used 31 vCPU-minutes."]}}